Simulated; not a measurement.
{"formula": "MgS", "space_group": "Fm-3m", "property": "a first look at the phonon spectrum and its stability", "method": {"name": "harmonic phonons in a learned potential, starting from the crystal as relaxed in r²SCAN", "program": "the learned potential PET-OMat", "settings": {"potential": "PET-OMat"}, "run_in": "PET-OMat", "by_quantity": ["standard entropy: PET-OMat, harmonic, on a structure that the potential relaxed and DFT didn't, at 298 K", "heat capacity: PET-OMat, harmonic, at constant volume, on a structure that the potential relaxed and DFT didn't, at 298 K", "highest phonon at Γ without LO–TO splitting: PET-OMat, harmonic, on a structure that the potential relaxed and DFT didn't"], "in_general": "The potential, and not DFT, relaxes the crystal. Force constants come from moving each atom in a supercell. A potential has no electric fields or spins, so the LO–TO splitting is missing. In PET-MAD, 14 of 217 non-magnetic crystals known at room temperature have imaginary modes, and nine in ten of the stable ones' entropies lie within 8% of measured ones (CRC Handbook; Robie and Hemingway, 1995). The potential gives the forces, and no DFT is run. Our own scripts relax the crystal, and find the force constants and frequencies at the calculated wavevectors. phonopy interpolates, and the scripts sum over its modes."}, "notes": ["Dispersion: every mode's frequency in cm⁻¹ along three lines from Γ, in the reciprocal axes of the conventional cell, up to the wave that doubles the primitive cell. A point with * is interpolated."], "structure": {"cell": {"a": 5.204}, "sites": [["Mg", "4a", 0, 0, 0], ["S", "4b", 0.5, 0.5, 0.5]], "relaxed_in": "r²SCAN", "starting_structure": "a measured one from the Crystallography Open Database"}, "values": {"has_no_imaginary_phonon_by_a_learned_potential": true, "lowest_optical_phonon_at_Γ_(negative_if_imaginary)_by_a_learned_potential_in_cm⁻¹": 231, "highest_phonon_at_Γ_without_the_LO_shift_by_a_learned_potential_in_cm⁻¹": 231, "lowest_phonon_among_the_waves_that_double_the_cell_(negative_if_imaginary)_by_a_learned_potential_in_cm⁻¹": 126, "most_imaginary_phonon_(negative_or_0_if_there_is_none)_by_a_learned_potential_in_cm⁻¹": 0, "top_of_the_phonon_spectrum_by_a_learned_potential_in_cm⁻¹": 382, "mean_phonon_frequency_by_a_learned_potential_in_cm⁻¹": 217, "ratio_of_the_lowest_phonon_gap's_upper_edge_to_its_lower_(1_if_there_is_no_gap)_by_a_learned_potential": 1, "zero-point_energy_by_a_learned_potential_in_meV_per_atom": 40.4, "vibrational_entropy_at_298_K_by_a_learned_potential_in_J/(K·mol_of_atoms)": 26.2, "harmonic_heat_capacity_at_298_K_by_a_learned_potential_in_J/(K·mol_of_atoms)": 22.7}, "notes_on_the_results": {"notes": ["Harmonic phonons in the learned potential PET-OMat, which learned PBE, from moving each atom in a supercell at least 18 Å across. The potential itself relaxed the crystal, to 17.84 Å³ per atom, and every value here is for that structure, which DFT didn't relax. The potential has no electric fields, so a polar insulator's LO–TO splitting is missing, and the top of its spectrum may be too low.", "Stability: no mode is imaginary at the wavevectors that were calculated, and the interpolation finds none between them, though it can miss a weak instability to a uniform strain.", "At Γ the optical modes are at 231 (×3) cm⁻¹. The whole spectrum's top is 382 cm⁻¹.", "On the zone's boundary, where a wave doubles the cell, the lowest mode at each point is 126 cm⁻¹ at X and 173 cm⁻¹ at L. The softest has 62% of its kinetic energy on Mg and 38% on S, and moves the atoms mostly across the wavevector. Mg moves furthest.", "The spectrum has no gap wider than 6 cm⁻¹.", "The mean frequency is 217 cm⁻¹. By element it is 213 for Mg and 221 for S. At 298 K the root-mean-square displacement along one axis is 0.098 Å for Mg and 0.083 Å for S.", "The zero-point energy is 40.4 meV per atom, and the vibrational free energy, with it, is 4 meV per atom at 298 K, −107 at 600 K and −312 at 1000 K. At 298 K the entropy is 26.2 and the heat capacity at constant volume 22.7 J/(K·mol of atoms), which is 91% of 3R. These leave out anharmonicity, thermal expansion and any part of the electrons or spins.", "Along (ζ, 0, 0), ζ = 0: 0 (×3), 231 (×3); ζ = 1/4*: 75 (×2), 108, 240 (×2), 317; ζ = 1/2: 109 (×2), 205, 242 (×2), 305; ζ = 3/4*: 122 (×2), 209, 250 (×2), 280; ζ = 1: 126 (×2), 175, 254 (×2), 295.", "Along (ζ, ζ, 0), ζ = 0: as above; ζ = 1/4: 94, 95, 154, 219, 238, 371; ζ = 1/2: 153, 172, 193, 253, 259, 312; ζ = 3/4: 151, 172, 206, 231, 276, 284; ζ = 1: 126 (×2), 175, 254 (×2), 295.", "Along (ζ, ζ, ζ), ζ = 0: as above; ζ = 1/8*: 63 (×2), 100, 231 (×2), 323; ζ = 1/4*: 114 (×2), 184, 225 (×2), 382; ζ = 3/8*: 152 (×2), 209 (×2), 266, 356; ζ = 1/2: 173 (×2), 194 (×2), 295, 351."]}, "run_times": {"this_calculation": ["The learned potential PET-OMat, relaxation, and finite-displacement phonons in a supercell (256 atoms, 12 displacements): 21 s on 4 vCPUs (AMD EPYC).", "phonopy, phonon spectrum and thermal properties from given force constants (2 atoms): 3 s on 4 vCPUs (AMD EPYC).", "phonopy, phonon dispersion from given force constants (2 atoms): 3 s on 4 vCPUs (AMD EPYC).", "Together these used 1.8 vCPU-minutes."]}}